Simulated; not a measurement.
{"formula": "Hf2Pt2InSb", "space_group": "I-42d", "property": "surface energy and band edges", "of": {"face": "(1 0 1)", "termination": "half a plane of Pt, with HfSb at 0.72 Å beneath it as cut"}, "method": {"name": "r²SCAN on a slab, with HSE06 for the band edges that are marked so", "program": "dft", "known_error": "In our tests on ten faces, ionisation energies were on average 0.4 eV off in HSE06 and 0.8 in r²SCAN, and up to 1.1 and 1.7 too low (MgO), and seven faces' affinities 0.3 and 0.4 eV off on average, and up to 0.9 and 1.2; the surface energy is untested."}, "notes": ["The band edges are the crystal's own, and leave out the face's states in the gap.", "The cut leaves half of one plane on each side, and a face that ends in a whole plane can have very different values.", "The cut breaks 8.9 Hf–Pt (2.73 to 2.77 Å), 8.9 Hf–Sb (3.17 to 3.24 Å), 6.7 Pt–Sb (2.73 Å), 4.4 Hf–In (3.17 Å) and 2.2 Pt–In (2.77 Å) bonds per nm², for the two new faces together.", "The slab is bare and stoichiometric. A learned potential (PET-OMat) chose its cut and starting positions, from which r²SCAN relaxed it, with its middle held. A reconstruction may have been missed.", "The values leave out spin–orbit coupling.", "The remaining notes are on the crystal's structure and ground state.", "In an intermetallic compound, boride, carbide or silicide of a transition metal, the gap in r²SCAN can be too wide as well as too narrow."], "values": {"surface_energy_J_per_m2": 1.85, "ionisation_energy_eV": 4.38, "electron_affinity_eV": 3.37, "ionisation_energy_hse06_eV": 4.43, "electron_affinity_hse06_eV": 3.25, "gap_at_face_eV": 0.33, "filled_surface_states_above_valence_top_eV": 0.13, "empty_surface_states_below_conduction_bottom_eV": 0.54, "tensile_surface_stress_averaged_over_directions_N_per_m": 1.2, "outer_atoms_move_out_from_slab_middle_A": {"Pt": -0.27}}, "structure": {"cell": {"a": 6.342, "c": 12.727}, "sites": [["Hf", "8c", 0, 0, 0.2451], ["Pt", "8d", 0.2553, 0.25, 0.125], ["In", "4a", 0, 0, 0], ["Sb", "4b", 0, 0, 0.5]], "relaxed_in": "r²SCAN", "starting_structure": "a calculated one from the Open Quantum Materials Database", "slab": {"atoms": 72, "thickness_A": 17.0, "surface_cell": {"a": 6.34, "b": 14.22, "gamma": 90.0}}}, "ground_state": {"method": "r²SCAN", "program": "dft", "energy_above_hull_meV_per_atom": 0, "magnetic_order": "none"}, "notes_on_the_results": {"notes": ["Another cut of this face gives 1.85 J/m², as the mean of its two sides."]}, "run_times": {"this_property": ["The learned potential PET-OMat, first guess at the structure, which DFT may not use (12 atoms): 13 s on 4 vCPUs (Intel Xeon).", "The learned potential PET-OMat, screening and relaxations of candidate slabs, 3 runs (at most 128 atoms): from 37 s (1 face) to 2.8 min (13 faces) on 16 vCPUs, summing to 4.1 min.", "r²SCAN single point, 19 runs: from 22 s (36 atoms, 9 k-points, cell with vacuum) to 2.7 min (60 atoms, 49 k-points, cell with vacuum) on 16 vCPUs (AMD EPYC), summing to 20 min.", "r²SCAN single point, 9 runs: from 12 s (12 atoms, 4×4×4 k-mesh) to 89 s (24 atoms, 60 k-points) on 4 vCPUs, summing to 7.2 min.", "r²SCAN relaxation in a fixed cell, 12 runs (cell with vacuum): from 22 s (24 atoms, 9 k-points, 6 steps) to 2.9 min (60 atoms, 25 k-points, 4 steps) on 16 vCPUs (AMD EPYC), summing to 13 min.", "HSE06 single point with band energies (12 atoms, 75 k-points, bands at 2 k-points): 63 s on 16 vCPUs (AMD EPYC).", "r²SCAN single point with band energies, 2 runs (12 atoms, bands at 1 k-point): 10 s (32 k-points) and 15 s (75 k-points) on 4 vCPUs (AMD EPYC).", "r²SCAN single point with band energies, 3 runs (cell with vacuum): from 67 s (36 atoms, 25 k-points, bands at 16 k-points) to 3.2 min (72 atoms, 10 k-points, bands at 14 k-points) on 16 vCPUs (AMD EPYC), summing to 6.3 min.", "HSE06 single point, 5 runs (cell with vacuum): from 68 s (24 atoms, 9 k-points) to 4.8 min (48 atoms, 6 k-points) on 16 vCPUs (AMD EPYC), summing to 14 min.", "Together these used 16 vCPU-hours.", "These runs were for 5 cuts of its faces together."]}}